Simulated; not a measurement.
{"formula": "Na3CrO4", "space_group": "P2_1", "property": "band gap", "method": {"name": "HSE06, without phonons or spin–orbit coupling", "program": "dft", "known_error": "In our tests on 44 magnetic insulators of 3d metals, HSE06 missed the measured gap, mostly an edge of absorption, by 0.7 eV on average, and was usually too wide."}, "notes": ["The least direct gap is taken within one spin.", "Coordinates of k are in the reciprocal axes of the conventional cell.", "The remaining notes are on the crystal's structure and ground state.", "r²SCAN+U can choose the wrong magnetic order, or give one to a crystal that really has none.", "With a U, an order of the d orbitals can distort a crystal far more than it really does."], "caution": "The crystal's structure or ground state is in some doubt; see the notes after the results.", "values": {"band_gap_eV": 2.44, "gap_type": "indirect", "valence_top_at": "zone-boundary point k = (0.5, 0, −0.5)", "conduction_bottom_at": "zone-boundary point k = (0.5, 0.5, −0.5)", "least_direct_gap_eV": 2.51, "least_direct_gap_at": "zone-boundary point k = (0.5, 0, −0.5)", "sizes_of_the_largest_moments_within_atomic_spheres_μB": {"Cr": 0.78}}, "structure": {"cell": {"a": 6.038, "b": 5.484, "c": 7.052, "beta": 90.12}, "sites": [["Na", "2a", 0.1493, 0, 0.2502], ["Na", "2a", 0.3256, 0.4939, 0.4918], ["Na", "2a", 0.3288, 0.4976, 0.0053], ["Cr", "2a", 0.1772, 0.9843, 0.7498], ["O", "2a", 0.0915, 0.5806, 0.2474], ["O", "2a", 0.1901, 0.6754, 0.7474], ["O", "2a", 0.3035, 0.084, 0.9526], ["O", "2a", 0.3071, 0.0806, 0.5484]], "relaxed_in": "r²SCAN+U (U = 1 eV on Cr)", "starting_structure": "a calculated one from the Alexandria database"}, "ground_state": {"method": "r²SCAN+U", "program": "dft", "energy_above_hull_meV_per_atom": 0, "band_gap_eV": 0.63, "magnetic_order": "ferromagnetic", "kind_of_order_is_decided_in_this_method": false}, "notes_on_the_results": {"notes": ["Both edges belong to the majority spin.", "The remaining notes are on the crystal's structure and ground state.", "The crystal's structure is within 0.1 Å of space group Pmn2_1.", "The crystal's relaxation began in space group Pmn2_1 with 16 atoms in the primitive cell, and didn't keep that symmetry.", "The magnetic order is undecided, since the lowest states are too close to rank with confidence."]}, "run_times": {"this_property": ["HSE06 single point with band energies (16 atoms, 36 k-points, bands at 8 k-points, spin-polarised): 44 s on 16 vCPUs (AMD EPYC)."]}}